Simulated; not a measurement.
{"material": "Fm-3m Pb(100) on Pnnm Pd₂B(010)", "family": "joints between two conductors", "design": {"substrate": "Pd2B", "film": "Pb", "fit": 1}, "method": "One abrupt interface between two stoichiometric slabs in vacuum, at 0 K, with the film strained to the substrate. Indices are on the axes of each space group's standard setting. Each crystal was relaxed beforehand in r²SCAN+rVV10 in VASP. The learned potential PET-MAD ranked its faces and endings, and with D3 chose the arrangement, and but for magnetic metals and some other magnets set the film's thinning and inner displacements and each slab's far face, which DFT holds as they are. r²SCAN+rVV10 in our DFT code (PAW, 480 eV, dipole correction) relaxed up to 6 Å on each side of the interface, and the same atoms of each slab alone, for up to three pairs of endings. The values are those of the pair with the highest work of separation less the cost of its two cuts, which is the potential's less what the bare slabs gain in DFT.", "check_against_measurements": {"summary": "The works were compared with published values for 30 pairs. The 6 pairs of solid elements, whose values rest on estimated surface energies, were 0.27 J/m² off (root mean square), but the 24 of a metal on a carbide, nitride or boride, mostly measured as liquid drops and then raised by 28% (the median by which the solid metals' calculated surface energies exceed their liquids' measured surface tensions), were 1.3 J/m² too high on average, and their differences hardly beat predicting none (1.15 against 1.26 J/m²). The work functions of 41 faces, nearly all of elements, were 0.31 eV off, and 0.11 eV too low on average. Works between other compounds, and the distance, are unchecked. About a fifth of the library was added after this comparison: most of its magnets, ordered alloys and semimetals, every crystal of over 24 atoms, and those with Pr, Nd or a noble gas.", "properties": {"work of separation": {"bar": "missed, with an error in a change of 1.18 J/m², against a bar of 0.45 and 1.44 for predicting no change", "least_change_taken_as_resolved": "1.45 J/m²"}, "contact potential": {"bar": "missed, with an error in a change of 0.41 eV, against a bar of 0.30 and 0.82 for predicting no change", "least_change_taken_as_resolved": "0.45 eV"}}}, "warnings": ["Nothing tests how far the two crystals would react in time, or whether this interface could be grown. Other faces, endings or oxygen contents can give very different values."], "caution": "Some of these results are doubtful; see the notes after them.", "substrate": {"formula": "Pd2B", "space_group": "Pnnm", "lattice_lengths_A": [4.702, 5.133, 3.137], "face": "(010)", "cells_in_the_ending": 1, "outer_planes_before_relaxing": "Pd, B at 0.8 Å, Pd at 1.6 Å, Pd at 2.6 Å", "on_the_relaxed_bare_face": "each element's outermost atom lies at a depth of 0.0 Å for Pd and 0.6 Å for B", "bare_work_function_eV": 4.6}, "film": {"formula": "Pb", "space_group": "Fm-3m", "lattice_lengths_A": [4.963, 4.963, 4.963], "face": "(100)", "cells_in_the_ending": 1, "outer_planes_before_relaxing": "Pb, Pb at 2.5 Å", "note": "The lattice lengths are the unstrained crystal's, and the bare levels the strained film's.", "bare_work_function_eV": 3.82}, "fit": "6 cells of Pb(100) on 5 of Pd₂B(010), with [01-3] along [10-2], in 73.7 Å² and 105 atoms; the film is strained by −0.1% and −0.1% in the plane and +0.3% along its normal", "values": {"work_of_separation_J_per_m2": 1.85, "shortest_distance_across_A": 2.68, "contact_potential_eV": -0.79}, "standard_errors": {}, "definitions": {"work_of_separation_J_per_m2": "The energy to part the interface into two relaxed slabs, with the film still strained.", "shortest_distance_across_A": "The shortest distance between an atom of the substrate and one of the film.", "contact_potential_eV": "The film's work function less the substrate's, on the bare faces that join."}, "search": ["the learned potential PET-MAD, with D3's dispersion, relaxed 32 placings, and has a work of separation of 2.00 J/m² for this one", "Pd₂B ends, before relaxing and in one cell of its face, in Pd, B at 0.8 Å, Pd at 1.6 Å, Pd at 2.6 Å"], "other_endings": [], "bonding": "shortest distance across 2.68 Å (Pb–B, the film's atom first); contacts within 1.17 times their covalent radii and 0.7 Å of both atoms' shortest: Pb–B 1.4 per nm² at 2.68 Å, Pb–Pd 21.7 per nm² at 2.81–3.30 Å", "structure": {"cell_A": [[-6.274, 4.702, 0.0], [-3.137, -9.403, 0.0], [0.0, 0.0, 38.4]], "symbols": "Pd B Pd Pd B Pd Pd B Pd Pd B Pd Pd B Pd Pd B Pd Pd B Pd Pd B Pd Pd B Pd Pd B Pd Pd B Pd Pd B Pd Pd B Pd Pd B Pd Pd B Pd Pd B Pd Pd B Pd Pd B Pd Pd B Pd Pd B Pd Pd B Pd Pd B Pd Pd B Pd Pd B Pd Pd B Pd Pb Pb Pb Pb Pb Pb Pb Pb Pb Pb Pb Pb Pb Pb Pb Pb Pb Pb Pb Pb Pb Pb Pb Pb Pb Pb Pb Pb Pb Pb", "substrate_atoms": 75, "positions_from_the_learned_potential_A": [[-4.71, -1.14, 7.4], [-6.28, -4.68, 8.02], [-4.71, -3.51, 8.78], [-6.27, -1.17, 9.84], [-4.71, -2.36, 10.58], [-6.28, -3.51, 11.39], [-4.71, -1.16, 12.35], [-6.27, -4.7, 13.15], [-4.7, -3.53, 13.91], [-6.27, -1.19, 14.91], [-4.7, -2.34, 15.68], [-6.27, -3.53, 16.45], [-4.69, -1.26, 17.51], [-6.28, -4.71, 18.17], [-4.7, -3.7, 19.08], [-7.84, -5.85, 7.4], [-6.28, 0.02, 8.02], [-4.71, 1.19, 8.78], [-6.27, 3.53, 9.84], [-4.71, 2.34, 10.58], [-6.28, 1.19, 11.39], [-7.84, -5.86, 12.35], [-6.27, 0.0, 13.15], [-4.7, 1.17, 13.92], [-6.27, 3.53, 14.92], [-4.71, 2.36, 15.7], [-6.28, 1.17, 16.45], [-4.73, 3.47, 17.53], [-6.26, -0.02, 18.16], [-4.69, 1.04, 19.03], [-1.57, -1.14, 7.4], [-3.14, -4.68, 8.02], [-1.57, -3.51, 8.78], [-3.14, -1.17, 9.84], [-1.57, -2.36, 10.58], [-3.14, -3.51, 11.39], [-1.57, -1.16, 12.35], [-3.14, -4.7, 13.15], [-1.57, -3.53, 13.92], [-3.13, -1.18, 14.92], [-1.56, -2.33, 15.69], [-3.12, -3.53, 16.43], [-1.55, -1.24, 17.55], [-3.13, -4.71, 18.13], [-1.56, -3.7, 19.08], [-4.71, -5.85, 7.4], [-3.14, 0.02, 8.02], [-4.71, -8.21, 8.78], [-6.27, -5.87, 9.84], [-4.71, -7.06, 10.58], [-3.14, 1.19, 11.39], [-4.71, -5.86, 12.35], [-3.14, 0.0, 13.15], [-1.57, 1.17, 13.92], [-6.28, -5.89, 14.91], [-4.71, -7.06, 15.68], [-3.15, 1.17, 16.46], [-4.71, -5.92, 17.47], [-3.12, -0.01, 18.19], [-1.6, 1.13, 19.01], [-7.84, -1.14, 7.4], [-3.14, -9.39, 8.02], [-7.84, -3.51, 8.78], [-3.14, -5.87, 9.84], [-7.84, -2.36, 10.58], [-3.14, -8.21, 11.39], [-7.84, -1.16, 12.35], [0.0, 0.0, 13.15], [-7.84, -3.53, 13.91], [-3.13, -5.89, 14.91], [-7.85, -2.36, 15.68], [-3.14, -8.24, 16.47], [-7.83, -1.24, 17.49], [-0.02, -0.0, 18.23], [-7.83, -3.64, 19.06], [-5.75, 1.43, 31.0], [-1.83, -2.49, 28.63], [-5.75, 1.43, 26.06], [-1.95, -2.48, 23.76], [-6.14, 1.55, 21.41], [-7.32, -3.27, 31.0], [-3.4, -7.19, 28.63], [-7.32, -3.27, 26.06], [-3.44, -7.14, 23.76], [-3.28, -9.19, 21.21], [-2.61, -4.84, 31.0], [-4.97, -4.06, 28.63], [-2.61, -4.84, 26.06], [-4.94, -4.05, 23.5], [-3.18, -5.79, 20.55], [-4.18, -1.71, 31.0], [-6.54, -0.92, 28.63], [-4.18, -1.7, 26.06], [-6.52, -0.96, 23.69], [-6.21, -1.66, 20.39], [-1.05, -0.14, 31.0], [-3.4, 0.64, 28.63], [-1.05, -0.14, 26.06], [-3.4, 0.62, 23.53], [-2.9, -1.49, 20.41], [-5.75, -6.41, 31.0], [-8.1, -5.62, 28.63], [-5.75, -6.4, 26.06], [-7.94, -5.66, 23.77], [-6.5, -6.1, 20.43]], "relaxed_positions_A": [[-4.71, -1.14, 7.4], [-6.28, -4.68, 8.02], [-4.71, -3.51, 8.78], [-6.27, -1.17, 9.84], [-4.71, -2.36, 10.58], [-6.28, -3.51, 11.39], [-4.71, -1.16, 12.35], [-6.27, -4.7, 13.15], [-4.71, -3.54, 13.93], [-6.29, -1.2, 14.91], [-4.71, -2.35, 15.67], [-6.27, -3.52, 16.49], [-4.69, -1.21, 17.49], [-6.26, -4.71, 18.21], [-4.69, -3.66, 19.06], [-7.84, -5.85, 7.4], [-6.28, 0.02, 8.02], [-4.71, 1.19, 8.78], [-6.27, 3.53, 9.84], [-4.71, 2.34, 10.58], [-6.28, 1.19, 11.39], [-7.84, -5.86, 12.35], [-6.27, 0.0, 13.15], [-4.71, 1.16, 13.94], [-6.28, 3.52, 14.92], [-4.72, 2.35, 15.7], [-6.28, 1.18, 16.5], [-4.71, 3.51, 17.51], [-6.27, -0.02, 18.22], [-4.7, 1.05, 19.07], [-1.57, -1.14, 7.4], [-3.14, -4.68, 8.02], [-1.57, -3.51, 8.78], [-3.14, -1.17, 9.84], [-1.57, -2.36, 10.58], [-3.14, -3.51, 11.39], [-1.57, -1.16, 12.35], [-3.14, -4.7, 13.15], [-1.57, -3.53, 13.93], [-3.14, -1.19, 14.91], [-1.57, -2.34, 15.69], [-3.13, -3.52, 16.46], [-1.55, -1.19, 17.52], [-3.12, -4.7, 18.17], [-1.57, -3.66, 19.1], [-4.71, -5.85, 7.4], [-3.14, 0.02, 8.02], [-4.71, -8.21, 8.78], [-6.27, -5.87, 9.84], [-4.71, -7.06, 10.58], [-3.14, 1.19, 11.39], [-4.71, -5.86, 12.35], [-3.14, 0.0, 13.15], [-1.57, 1.16, 13.94], [-6.29, -5.91, 14.91], [-4.72, -7.07, 15.68], [-3.15, 1.19, 16.5], [-4.69, -5.89, 17.47], [-3.13, -0.02, 18.23], [-1.62, 1.14, 19.04], [-7.84, -1.14, 7.4], [-3.14, -9.39, 8.02], [-7.84, -3.51, 8.78], [-3.14, -5.87, 9.84], [-7.84, -2.36, 10.58], [-3.14, -8.21, 11.39], [-7.84, -1.16, 12.35], [0.0, 0.0, 13.15], [-7.84, -3.55, 13.94], [-3.15, -5.91, 14.9], [-7.85, -2.36, 15.69], [-3.14, -8.22, 16.5], [-7.83, -1.21, 17.5], [-0.01, 0.01, 18.24], [-7.83, -3.65, 19.11], [-5.79, 1.39, 31.01], [-1.87, -2.53, 28.64], [-5.79, 1.39, 26.07], [-1.93, -2.54, 23.81], [-6.19, 1.5, 21.42], [-7.36, -3.31, 31.01], [-3.44, -7.23, 28.64], [-7.36, -3.31, 26.07], [-3.45, -7.25, 23.81], [-3.25, -9.19, 21.23], [-2.66, -4.88, 31.01], [-5.01, -4.09, 28.64], [-2.66, -4.87, 26.07], [-4.97, -4.04, 23.61], [-3.23, -5.71, 20.65], [-4.22, -1.74, 31.01], [-6.58, -0.96, 28.64], [-4.23, -1.74, 26.07], [-6.61, -0.95, 23.72], [-6.21, -1.71, 20.47], [-1.09, -0.18, 31.01], [-3.44, 0.61, 28.64], [-1.09, -0.17, 26.07], [-3.41, 0.54, 23.65], [-2.93, -1.47, 20.51], [-5.79, -6.44, 31.01], [-8.15, -5.66, 28.64], [-5.79, -6.44, 26.07], [-7.93, -5.72, 23.75], [-6.51, -6.15, 20.49]], "largest_force_eV_per_A": 0.023}, "notes_on_the_results": {"warnings": ["The joined cell has rearranged, moving an atom of Pb in Pb by 2.5 Å, and another search could end elsewhere."]}, "run_times": ["structure search with the learned potential PET-MAD and D3 (105 atoms): 150 s on 16 vCPUs (AMD EPYC).", "r²SCAN+rVV10 relaxation of a slab in our DFT code, 3 runs (30 to 105 atoms): 35 to 208 s each on 16 vCPUs (Intel Xeon).", "r²SCAN+rVV10 single point of a slab in our DFT code, 3 runs (30 to 105 atoms): 30 to 480 s each on 16 vCPUs (Intel Xeon)."]}